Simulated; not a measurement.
{"formula": "La2MgMnO6", "space_group": "C2/m", "property": "Bader charges", "method": {"name": "r²SCAN+U (U = 1.7 eV on Mn), with Bader's analysis of the density", "program": "our DFT code", "known_error": "In our tests on over 100 crystals, our DFT code's and VASP's mean charges of an element differed by 0.01 e in the median, and by about 0.3 e at most, in perchlorates, where our DFT code's match a calculation with all the electrons."}, "notes": ["A Bader charge is not an oxidation state: in a salt it's usually smaller, and in an alloy it also counts how the atoms share the space.", "Our own script averages the atoms' charges, and gives any maximum of the density on a bond between two like atoms of a non-metal or metalloid to those atoms.", "The remaining notes are on the crystal's structure and ground state.", "In our tests on oxides, the gap in r²SCAN with a U missed measured ones by 0.5 eV on average, and was about as often too wide as too narrow.", "r²SCAN+U can choose the wrong magnetic order, or give one to a crystal that really has none."], "values": {"mean_charges_e": {"La": 2.15, "Mg": 1.75, "Mn": 2.0, "O": -1.34}, "mean_basin_volumes_Å3": {"La": 17.3, "Mg": 4.3, "Mn": 6.4, "O": 11.9}}, "structure": {"cell": {"a": 9.481, "b": 5.462, "c": 5.527, "beta": 125.37}, "sites": [["La", "4i", 0.2496, 0, 0.7446], ["Mg", "2a", 0, 0, 0], ["Mn", "2d", 0, 0.5, 0.5], ["O", "4i", 0.2595, 0, 0.1898], ["O", "8j", 0.0376, 0.2573, 0.2979]], "relaxed_in": "r²SCAN+U (U = 1.7 eV on Mn)", "starting_structure": "a calculated one from the Alexandria database"}, "ground_state": {"method": "r²SCAN+U", "program": "our DFT code", "energy_above_hull_meV_per_atom": 0, "magnetic_order": "antiferromagnetic"}, "run_times": {"this_property": ["Our DFT code, r²SCAN+U single point with Bader charges (20 atoms, 192 k-points, spin-polarised): 50 s on 16 vCPUs (AMD EPYC)."]}}